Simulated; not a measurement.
{"formula": "Hg2CdTe3", "space_group": "Cc", "property": "lattice thermal conductivity", "of": {"temperature_K": 300}, "method": {"name": "the phonons' Boltzmann equation with three-phonon, four-phonon and isotope scattering but none by electrons, and wave-like tunnelling between branches, on forces from r²SCAN+rVV10", "program": "The DFT code, phono3py 4.13 and FourPhonon 1.3, with our own scripts for the force constants", "known_error": "In our test of r²SCAN near 300 K on 7 crystals with such strongly damped phonons, it was typically a factor of 1.4 from the measured value, and mostly too low. None of those was a metal or a magnet, or held hydrogen."}, "notes": ["Hg and Cd are ordered here on sites with like surroundings, over which a real sample may mix them at random. The conductivity is the ordered model's. Scattering by disorder is left out, so the disordered alloy's may be several times lower, above all where it mixes unlike masses.", "The conductivity is a mean over directions, for the perfect lattice as it is at 0 K, whether or not that survives to this temperature.", "The force constants were fitted to the forces in 142 randomly displaced supercells, without the long-range forces of Born charges, which need a gap.", "The strongest bonds set the cubic forces' share, which says little of a loosely held atom.", "The carriers' medians are weighted by the heat that each mode carries, and that of the free path needn't be the product of the other two. These medians follow whichever modes still carry the heat, so more scattering can raise them.", "Branches are counted from the lowest at each wavevector.", "The phonons' mesh has 810 wavevectors, and a listed mode's share of the heat is that of all its equivalent wavevectors together. The modes nearest Γ also stand for the longer waves that the mesh misses, so their shares, and those of the lowest frequencies, depend on the mesh. The four-phonon rates are sampled at random, so the lifetime and share of a mode that is scattered mostly that way can be far off.", "Tunnelling between branches is in the conductivity, and is left out of the shares of the heat and of the medians.", "This cell is nearly made up of copies of a smaller one, whose branches it folds together, so tunnelling's share isn't settled. In our test, on structures that a learned potential relaxed and with its forces, practically pure MgO, Si and AlN in cells of 16 to 64 atoms got 11 to 25% less conductivity than in their own cells, and up to 22% of it counted as tunnelling, against under 1%.", "An element's sites are numbered in the order in which the structure lists them.", "The heat capacity and the diffusivity too are the vibrations' alone.", "The supercells' electrons are smeared by 0.2 eV, which weakens any anomaly that comes from the Fermi surface.", "Wavevectors q are in the reciprocal axes of the conventional cell.", "The values leave out spin–orbit coupling."], "caution": "Some of these results are doubtful; see the notes after them.", "values": {"conductivity_W_per_m_K": 0.53, "conductivity_by_axis_W_per_m_K": {"a": 0.53, "b": 0.48, "c": 0.55}, "principal_conductivities_W_per_m_K": [0.48, 0.53, 0.57], "isotopically_pure_conductivity_W_per_m_K": 0.53, "conductivity_in_100_nm_grains_W_per_m_K": 0.41, "conductivity_by_axis_within_one_100_nm_grain_W_per_m_K": {"a": 0.4, "b": 0.38, "c": 0.43}, "frequency_below_which_heat_is_carried_in_100_nm_grains_cm-1": {"50%": 25, "90%": 74}, "percent_of_heat_by_the_lowest_three_branches_in_100_nm_grains": 43, "lattice_thermal_diffusivity_mm2_per_s": 0.45, "isochoric_heat_capacity_MJ_per_m3_K": 1.17, "heat_carriers": {"median_free_path_nm": 14, "median_speed_km_per_s": 1.3, "median_lifetime_ps": 13, "percent_of_heat_capacity_that_carries_half_the_heat": 0.6}, "frequency_below_which_heat_is_carried_cm-1": {"50%": 15, "90%": 70}, "percent_of_heat_by_frequency_cm-1": {"0 to 10": 29, "10 to 20": 30, "20 to 30": 8, "30 to 40": 4, "40 to 50": 5, "50 to 60": 7, "60 to 70": 7, "70 to 80": 6, "over 80": 4}, "percent_of_heat_by_branch": {"1": 30, "2": 26, "3": 3, "4": 2, "5": 1, "6": 1, "7 to 36": 38}, "modes_that_carry_the_most_heat": [{"branch": 1, "at": "q = (0, 1/5, 1/9)", "equivalent_wavevectors": 4, "frequency_cm-1": 8, "speed_km_per_s": 1.5, "lifetime_ps": 84, "percent_of_heat": 3.6}, {"branch": 1, "at": "q = (1/9, 1/5, 0)", "equivalent_wavevectors": 4, "frequency_cm-1": 8, "speed_km_per_s": 1.5, "lifetime_ps": 82, "percent_of_heat": 3.5}, {"branch": 2, "at": "q = (0, 1/5, 0)", "equivalent_wavevectors": 2, "frequency_cm-1": 7, "speed_km_per_s": 1.5, "lifetime_ps": 140, "percent_of_heat": 3.4}, {"branch": 2, "at": "q = (0, 1/5, 1/9)", "equivalent_wavevectors": 4, "frequency_cm-1": 10, "speed_km_per_s": 1.5, "lifetime_ps": 69, "percent_of_heat": 2.7}, {"branch": 1, "at": "q = (1/9, 0, 0)", "equivalent_wavevectors": 2, "frequency_cm-1": 6, "speed_km_per_s": 1.2, "lifetime_ps": 150, "percent_of_heat": 2.5}, {"branch": 2, "at": "q = (1/9, 0, 0)", "equivalent_wavevectors": 2, "frequency_cm-1": 6, "speed_km_per_s": 1.4, "lifetime_ps": 130, "percent_of_heat": 2.4}, {"branch": 2, "at": "q = (1/9, 0, −1/9)", "equivalent_wavevectors": 2, "frequency_cm-1": 9, "speed_km_per_s": 1.5, "lifetime_ps": 100, "percent_of_heat": 2.4}, {"branch": 2, "at": "q = (0, 0, 1/9)", "equivalent_wavevectors": 2, "frequency_cm-1": 6, "speed_km_per_s": 1.2, "lifetime_ps": 140, "percent_of_heat": 2.4}], "heat_capacity_weighted_anharmonic_linewidth_percent_of_frequency": 6.4, "that_linewidth_without_four_phonon_scattering_percent": 3.1, "cubic_forces_at_classical_thermal_displacements_percent_of_harmonic": 26, "four_phonon_percent_of_heat_carrying_phonons_scattering": 43, "tunnelling_percent_of_conductivity": null}, "structure": {"cell": {"a": 7.987, "b": 13.836, "c": 7.992, "beta": 109.48}, "sites": [["Hg", "4a", 0, 0.0832, 0], ["Hg", "4a", 0.0005, 0.25, 0.5005], ["Cd", "4a", -0.0003, 0.4166, 0.9997], ["Te", "4a", 0.3745, 0.4165, 0.1249], ["Te", "4a", 0.3755, 0.0829, 0.1256], ["Te", "4a", 0.3757, 0.2498, 0.6253]], "relaxed_in": "r²SCAN+rVV10", "starting_structure": "a calculated one from the Alexandria database"}, "ground_state": {"method": "r²SCAN+rVV10", "program": "dft", "energy_above_hull_meV_per_atom": 4, "magnetic_order": "none"}, "notes_on_the_results": {"notes": ["The direction of the lowest principal value lies along b.", "In r²SCAN+rVV10 the crystal has no gap, or one of under 0.1 eV. Heat that electrons carry, which is most of a good metal's, is left out, and so is their scattering of phonons. In our test, InAs, InSb and black phosphorus, whose calculated gaps are under 0.1 eV, came within 13% of their measured conductivities. Cu, TiC and θ-TaN came within 15% of the lattice's part in published calculations that have that scattering, but W was 4 times as high. Al was about 2 to 3.5 times as high as published even without it. TiN, HfN, TaC and NbC, which were checked for their high values, were 4 to 9 times as high as published lattice parts.", "The conductivity would be 150% higher without four-phonon scattering, and 1% lower in the relaxation-time approximation. The rise without four-phonon scattering is more than those collisions' share suggests, partly since it rests on modes with little other scattering, which are sampled coarsely.", "Our own correction for the longest sound waves, which phono3py's mesh samples poorly, gives 12% of the conductivity.", "The grains' walls are taken to scatter every phonon. The conductivity in grains includes 0.11 W/(m K) of tunnelling, which was calculated again with the walls' scattering added to the modes' widths. The values by axis within one grain include tunnelling.", "Tunnelling isn't calculated again for the mean values without four-phonon scattering and with one isotope of each element, but is held at 0.10 W/(m K).", "By the fitted force constants, the lowest optical mode at Γ is 17 cm⁻¹, moving the atoms mostly along a, with 69% of its kinetic energy on Hg (36% on Hg1 and 33% on Hg2) and 28% on Te (14% on Te2); and the lowest mode of the waves that double the cell, at q = (1/2, 1/2, 1/2), is 15 cm⁻¹, with 74% of its kinetic energy on Hg (46% on Hg1 and 28% on Hg2) and 23% on Te. Under 40 cm⁻¹ the fit can be off by tens of cm⁻¹, and can hide a weak instability. A mode can be low because its atoms are heavy, so these shares needn't show which atom is held most loosely.", "At 300 K its phonons are strongly damped. Heat then also shifts their frequencies, which is left out, and can change the value by a third or more.", "A separate calculation of its harmonic spectrum, by frozen waves, found no imaginary mode at its own wavevectors.", "The remaining notes are on the crystal's structure and ground state.", "In r²SCAN+rVV10, a gap as narrow as this crystal's is often half the real one, or less."]}, "run_times": {"this_property": ["Drawing of randomly displaced supercells: 3 s on 4 vCPUs (AMD EPYC).", "r²SCAN+rVV10 single point, 55 runs: from 37 s (36 atoms, 12 k-points) to 7.1 min (60 atoms, 12 k-points) on 4 vCPUs, summing to 2.4 h.", "r²SCAN+rVV10 single point, 85 runs: from 15 s (36 atoms, 12 k-points) to 2.5 min (60 atoms, 36 k-points) on 16 vCPUs, summing to 55 min.", "r²SCAN+rVV10 single point, 6 runs: from 3 s (36 atoms, 18 k-points) to 5 s (60 atoms, 18 k-points) on one H100 GPU, summing to 22 s.", "phono3py and FourPhonon, phonon Boltzmann transport with three-phonon scattering and randomly sampled four-phonon processes, after a fit of force constants to given forces (12 atoms, 810 three-phonon q-points): 10 min on 16 vCPUs (AMD EPYC).", "Together these used 27 vCPU-hours and 22 s of an H100."]}}